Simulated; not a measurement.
{"formula": "C18H16O4", "space_group": "P-1", "property": "orbital make-up of the electronic states", "method": {"name": "r²SCAN+rVV10, with Löwdin's projections of the states", "program": "our DFT code", "known_error": "In our tests on 61 crystals, our DFT code and VASP agreed within 0.05 eV on a centre and 1 point on a share nine times in ten, but another choice of orbitals often changes a share by 10 to 60% of itself, and typically moves a centre by 0.1 eV, or by 0.3 for an early metal's d and 0.7 for a metal's p."}, "notes": ["Our DFT code projects the states on free atoms' orbitals, made orthogonal by Löwdin's method, and our own script averages over energy, so counts and shares are approximate.", "A shell's centre is the mean energy of the middle 80% of its filled states, over all its element's atoms, and its marks are the means around their 10% and 90% points. Its count includes its share of the bonds, so a formally empty shell has one too.", "What a shell has below the lowest energy that is counted, as in the 2s bands of N, O and F, is left out, so its count can be short.", "Energies are from the valence-band top, and states are counted down to −12 eV. A shell may have gaps between its marks, so its centre is a mean and needn't be a level. Weight in a distant band can pull a mark far out, and the centre too.", "The shares of the highest filled and the lowest empty state are means over any states that are degenerate with them. Those within 0.3 eV can differ, since a flatter band nearby can outweigh that state.", "The rest of the states lies in shells that aren't named, such as most elements' outer s, or in no orbital, as between the atoms.", "The remaining notes are on the crystal's structure and ground state.", "In a crystal of molecules, the gap in r²SCAN+rVV10 was typically 35 to 45% narrower than by G₀W₀ in our tests."], "caution": "The crystal's structure or ground state is in some doubt; see the notes after the results.", "structure": {"cell": {"a": 7.647, "b": 10.219, "c": 10.315, "alpha": 107.54, "beta": 108.33, "gamma": 100.2}, "sites": [["C", "2i", 0.0574, 0.2428, 0.1889], ["C", "2i", 0.0789, 0.2687, 0.0702], ["C", "2i", 0.1557, 0.1592, 0.2505], ["C", "2i", 0.1601, 0.7378, 0.4457], ["C", "2i", 0.2003, 0.2103, 0.0081], ["C", "2i", 0.192, 0.8859, 0.4983], ["C", "2i", 0.2259, 0.2333, 0.8775], ["C", "2i", 0.1959, 0.6702, 0.3219], ["C", "2i", 0.2663, 0.3861, 0.8865], ["C", "2i", 0.2534, 0.9662, 0.4247], ["C", "2i", 0.2699, 0.0921, 0.1852], ["C", "2i", 0.2813, 0.124, 0.4759], ["C", "2i", 0.2911, 0.1231, 0.0659], ["C", "2i", 0.2637, 0.7505, 0.2509], ["C", "2i", 0.2883, 0.8984, 0.2996], ["C", "2i", 0.3273, 0.5308, 0.7552], ["C", "2i", 0.3977, 0.5205, 0.6327], ["C", "2i", 0.3527, -0.0222, 0.215], ["H", "2i", -0.0038, 0.6636, 0.9729], ["H", "2i", 0.0335, 0.7112, 0.7605], ["H", "2i", 0.0957, 0.1712, 0.7765], ["H", "2i", 0.1065, 0.6758, 0.5015], ["H", "2i", 0.1682, 0.9391, 0.5965], ["H", "2i", 0.1901, 0.556, 0.7326], ["H", "2i", 0.1714, 0.5548, 0.2799], ["H", "2i", 0.2679, 0.1662, 0.5814], ["H", "2i", 0.2907, 0.4403, 0.5268], ["H", "2i", 0.342, 0.193, 0.8571], ["H", "2i", 0.295, 0.6988, 0.1562], ["H", "2i", 0.38, 0.0723, 0.0163], ["H", "2i", 0.4277, 0.6247, 0.6227], ["H", "2i", 0.4219, 0.1838, 0.4858], ["H", "2i", 0.4316, 0.6119, 0.8609], ["H", "2i", 0.5312, 0.491, 0.6573], ["O", "2i", 0.1329, 0.1549, 0.3741], ["O", "2i", 0.2711, 0.4902, 0.9843], ["O", "2i", 0.2957, 0.392, 0.7666], ["O", "2i", 0.5384, 0.0627, 0.8428]], "relaxed_in": "r²SCAN+rVV10", "starting_structure": "a measured one from the Crystallography Open Database"}, "values": {"filled_shells": {"C 2p": {"electrons_per_atom": 2.7, "centre_eV": -4.94, "lower_mark_eV": -9.2, "upper_mark_eV": -1.3}, "H 1s": {"electrons_per_atom": 0.7, "centre_eV": -5.42, "lower_mark_eV": -9.7, "upper_mark_eV": -2.8}, "O 2p": {"electrons_per_atom": 4.4, "centre_eV": -3.94, "lower_mark_eV": -8.0, "upper_mark_eV": -0.8}}, "shares_within_0.3_eV_of_the_valence_band_top_percent": {"C 2p": 73, "O 2p": 22, "H 1s": 3, "the rest": 2}, "shares_within_0.3_eV_of_the_conduction_band_bottom_percent": {"C 2p": 76, "O 2p": 20, "the rest": 4}, "shares_of_the_highest_filled_state_percent": {"C 2p": 73, "O 2p": 22, "H 1s": 3, "the rest": 2}, "shares_of_the_lowest_empty_state_percent": {"C 2p": 75, "O 2p": 20, "the rest": 5}}, "ground_state": {"method": "r²SCAN+rVV10", "program": "our DFT code", "energy_above_hull_meV_per_atom": 197, "magnetic_order": "none"}, "notes_on_the_results": {"notes": ["The remaining notes are on the crystal's structure and ground state.", "The crystal's relaxation moved far from the starting structure.", "Its volume ends 7% smaller than in the measured structure from which it began. The calculation leaves out thermal and zero-point expansion."]}, "run_times": {"this_property": ["Our DFT code, r²SCAN+rVV10 single point with density of states (76 atoms, 36 k-points, 288-point k-mesh for the density of states): 3.1 min on 16 vCPUs (AMD EPYC)."]}}